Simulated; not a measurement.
{"material": "amorphous SiO₂/largely crystalline HfO₂ with an oxide layer of 75% In and 25% Lu", "family": "dipole layers between amorphous silica and largely crystalline hafnia", "design": {"dopant": "In", "codopant": "Lu", "share": 25}, "added_cations_1e14_per_cm2": {"In": 5.44, "Lu": 1.81}, "method": "Learned potentials made this structure. NEP89 quenched the two films, and PET-MAD relaxed them, and then, with every mass set to 25 u, melted the middle of the stack at 5000 K, held it at 3200 K for 4.5 ps, cooled it to 1400 K in 9 ps and then to 100 K, and relaxed it. r²SCAN at 500 eV (PAW, Γ point, dipole correction) then relaxed it for up to 12 steps, towards 0.12 eV/Å. Atoms tagged 0 stayed where the potentials put them, and those tagged 2 moved as one body. The undoped stacks' and crystalline oxides' values were calculated beforehand in the DFT code, with the same PAW files. A threshold shift is the vacuum step of a blank, which is the same stack with a layer of HfO₂, less this stack's.", "check_against_measurements": "This method missed its check: for six elements, differences between mean shifts were 0.32 V off, where 0.25 was allowed and predicting no change gives 0.44. That supports a large change's direction, and not its size. The other quantities are unchecked. No measured shift was compared for In. No measured shift was compared for Lu.", "limits": "There is no silicon channel, gate metal or fixed charge, and the layer was put at the interface by hand. The potentials have no explicit long-range electrostatics. PET-MAD's energies favour large dipoles more than r²SCAN's do, so it probably exaggerates differences between layers. The slab's free faces can set its gap. The melt's height is fixed by an assumed volume for each oxide, which the added thickness mostly repeats.", "note": "This is one small glass. Its step scatters from glass to glass by 0.6 to 1.2 V, depending on the layer, so only the mean of many is a prediction. A state's shares are as the DFT code divides it among the atoms, and another division would give other shares.", "zero_of_the_shifts": "The blank only adds HfO₂ to HfO₂, which should shift nothing, yet its vacuum step lies 0.26 ± 0.05 V from that of the stack with no layer, for an unknown cause. So the zero of these shifts is unsure by about that much, and those from the blank were mostly more negative than the measured ones. This layer's mean shift is negative from the blank and positive from the stack with no layer, so the calculation doesn't show which way it moves a threshold.", "threshold_shift_of_all_cells_V": {"mean": -0.205, "standard_error": 0.072, "cells": 127, "mean_from_the_stack_with_no_layer": 0.057}, "r2SCAN": {"vacuum_step_hafnia_less_silica_eV": -1.136, "slab_gap_eV": 2.911, "highest_filled_state_shares": {"O": 0.95, "Si": 0.0, "Hf": 0.0, "In": 0.04, "Lu": 0.01}, "lowest_empty_state_shares": {"O": 0.53, "Si": 0.04, "Hf": 0.03, "In": 0.39, "Lu": 0.02}, "threshold_shift_V": 0.22, "largest_force_left_eV_per_angstrom": 1.135, "dopants": {"In": {"effective_coordination_number": 4.4, "oxygen_bond_angstrom": 2.119, "share_of_its_oxygens_on_Si": 0.5, "share_of_its_oxygens_on_Hf": 0.35}, "Lu": {"effective_coordination_number": 5.29, "oxygen_bond_angstrom": 2.226, "share_of_its_oxygens_on_Si": 0.1, "share_of_its_oxygens_on_Hf": 0.6}}, "Si_O_Si_bridges": 43, "oxygens_on_one_Si": 10, "O_O_bonds": 0}, "structure_from_the_learned_potentials": {"cell_angstrom": [10.5, 10.5, 30.0], "elements": "O O O O O O O O O O Si O O Si O Si O Si Si Si O O Si O Si Si O O O O O O O O O Si Si Si Si O O O O Si Si Si Si O O O O O O Si O Si Si Si O Si Si O O O Si O O O O O O O O O Hf O O Hf O O O O Hf Hf O Hf Hf O O O O O O O Hf Hf Hf O O O Hf O O O O Hf O O O O O Hf Hf O O O O Hf O O O Hf Hf O O Hf Hf O O O Hf O Hf O O Hf Hf O Hf O Hf O O O In O O O In O Lu In In O O In O O In O Lu O O O", "tags": "11111101011001100110110011000111111010000000110010101101010001010100000021221212222211112112111112211221111222121222221121212211222221111121221111111111111111111111", "positions_angstrom": [[1.876, 5.637, 12.561], [6.668, 6.825, 13.682], [8.439, 7.272, 10.92], [1.172, 0.569, 10.569], [9.896, 5.242, 11.575], [0.821, 2.716, 12.154], [4.453, 9.65, 7.221], [7.969, 0.651, 16.058], [8.537, 1.467, 6.772], [3.088, 1.433, 17.173], [3.478, 5.544, 12.367], [7.376, 3.233, 5.46], [0.946, 4.693, 7.461], [3.656, 2.435, 12.804], [5.901, 0.101, 11.061], [6.876, 3.673, 9.383], [5.668, 2.308, 6.984], [5.942, 0.198, 12.676], [1.588, 2.133, 10.814], [7.638, 4.477, 6.5], [7.552, 4.728, 10.431], [6.966, 2.131, 9.88], [7.037, 1.801, 6.245], [3.736, 7.984, 9.28], [0.933, 2.384, 13.814], [10.373, 10.288, 9.983], [4.227, 7.091, 6.873], [0.634, 2.072, 7.053], [2.06, 8.692, 7.355], [6.302, 7.139, 17.01], [3.963, 4.045, 12.891], [3.894, 5.772, 10.796], [0.749, 3.619, 14.823], [9.375, 9.842, 11.157], [0.26, 7.694, 12.015], [10.15, 5.696, 7.485], [4.124, 2.74, 17.031], [1.544, 3.213, 7.791], [5.978, 0.838, 9.632], [6.539, 0.26, 5.868], [0.088, 8.867, 9.187], [5.784, 6.479, 8.85], [7.687, 3.846, 7.998], [4.573, 2.698, 8.11], [5.559, 7.611, 12.862], [4.759, 6.947, 10.042], [0.469, 8.68, 7.605], [9.09, 5.178, 6.36], [5.633, 7.613, 11.226], [5.279, 3.87, 9.025], [8.6, 8.654, 13.266], [10.352, 9.984, 6.829], [3.148, 2.15, 11.298], [9.262, 8.368, 11.849], [9.738, 0.863, 8.96], [0.345, 6.156, 12.572], [5.798, 6.813, 7.243], [8.837, 5.761, 10.444], [4.536, 1.378, 9.066], [9.944, 0.983, 7.359], [3.575, 8.362, 7.691], [3.243, 4.02, 16.797], [6.461, 5.6, 6.414], [0.044, 1.11, 14.123], [6.073, 9.755, 7.084], [4.85, 1.365, 13.144], [9.519, 5.755, 8.978], [6.605, 8.215, 6.932], [3.15, 3.108, 7.45], [6.627, 10.364, 8.5], [1.504, 2.949, 9.378], [10.481, 7.232, 7.088], [4.6, 1.306, 22.723], [0.923, 2.375, 18.844], [1.098, 8.027, 24.113], [1.095, 9.281, 22.53], [7.267, 0.781, 13.402], [6.346, 5.442, 23.012], [2.68, 9.136, 15.811], [1.1, 6.555, 22.725], [6.346, 4.068, 24.483], [8.094, 9.283, 22.53], [9.847, 5.444, 23.013], [4.599, 2.775, 24.114], [2.957, 2.666, 20.349], [1.115, 3.786, 20.393], [9.774, 1.262, 19.306], [10.308, 6.154, 16.947], [8.097, 6.558, 22.722], [9.871, 5.15, 20.766], [9.826, 2.641, 20.752], [1.1, 4.029, 22.533], [6.313, 7.934, 20.375], [6.385, 10.43, 20.885], [2.837, 6.485, 19.106], [1.037, 8.979, 20.422], [2.607, 1.087, 19.129], [2.849, 1.628, 24.54], [2.847, 4.068, 24.491], [2.785, 7.876, 20.637], [8.079, 3.856, 20.411], [9.843, 1.629, 24.54], [2.849, 6.879, 24.54], [5.012, 2.756, 18.438], [0.957, 10.369, 18.892], [6.418, 6.503, 18.899], [6.278, 2.657, 20.69], [6.347, 9.319, 24.488], [8.098, 1.311, 22.714], [4.598, 6.557, 22.721], [9.767, 10.421, 20.85], [9.845, 0.193, 23.013], [4.641, 3.95, 20.372], [6.346, 6.876, 24.54], [9.847, 6.879, 24.539], [4.603, 9.282, 22.528], [4.594, 4.03, 22.532], [2.847, 0.193, 23.013], [2.754, 10.395, 20.847], [8.257, 7.768, 18.661], [1.096, 1.306, 22.73], [4.53, 9.1, 20.372], [4.599, 8.027, 24.112], [9.827, 7.849, 20.612], [2.848, 9.32, 24.482], [8.097, 2.777, 24.109], [6.355, 1.25, 19.299], [6.377, 5.171, 20.858], [8.097, 4.035, 22.527], [6.352, 1.626, 24.537], [8.097, 8.027, 24.114], [9.846, 4.07, 24.484], [6.35, 0.19, 23.012], [2.855, 5.154, 20.85], [8.096, 2.385, 18.903], [9.844, 6.374, 18.995], [8.102, 8.986, 20.396], [7.955, 10.356, 18.831], [1.097, 2.778, 24.117], [4.317, 7.945, 18.686], [2.848, 5.44, 23.017], [9.842, 9.32, 24.485], [1.034, 7.733, 18.736], [7.618, 4.062, 15.164], [8.228, 5.745, 14.364], [4.574, 0.178, 19.067], [5.439, 9.232, 13.231], [9.514, 8.935, 16.055], [9.071, 10.282, 14.438], [8.058, 5.221, 18.879], [7.558, 9.148, 16.933], [3.882, 0.288, 15.522], [1.366, 4.798, 16.425], [4.635, 5.406, 18.962], [2.577, 1.934, 13.942], [7.052, 2.178, 15.079], [1.184, 5.11, 18.872], [5.49, 9.622, 16.17], [4.345, 7.885, 16.526], [2.633, 6.622, 16.925], [0.881, 8.089, 16.576], [10.2, 6.141, 14.056], [4.157, 6.776, 13.21], [5.053, 2.158, 15.806]]}, "structure_after_r2SCAN": {"cell_angstrom": [10.5, 10.5, 30.0], "elements": "O O O O O O O O O O Si O O Si O Si O Si Si Si O O Si O Si Si O O O O O O O O O Si Si Si Si O O O O Si Si Si Si O O O O O O Si O Si Si Si O Si Si O O O Si O O O O O O O O O Hf O O Hf O O O O Hf Hf O Hf Hf O O O O O O O Hf Hf Hf O O O Hf O O O O Hf O O O O O Hf Hf O O O O Hf O O O Hf Hf O O Hf Hf O O O Hf O Hf O O Hf Hf O Hf O Hf O O O In O O O In O Lu In In O O In O O In O Lu O O O", "tags": "11111101011001100110110011000111111010000000110010101101010001010100000021221212222211112112111112211221111222121222221121212211222221111121221111111111111111111111", "positions_angstrom": [[1.711, 5.707, 12.528], [6.482, 7.102, 13.955], [8.358, 7.331, 10.752], [1.288, 0.434, 10.417], [9.773, 5.306, 11.581], [0.427, 2.446, 11.876], [4.453, 9.65, 7.221], [7.746, 0.71, 16.18], [8.537, 1.467, 6.772], [2.037, 1.236, 16.441], [3.31, 5.549, 12.345], [7.376, 3.233, 5.46], [0.946, 4.693, 7.461], [3.396, 2.465, 12.741], [5.894, 0.104, 11.054], [6.876, 3.673, 9.383], [5.668, 2.308, 6.984], [5.658, 0.203, 12.65], [1.477, 2.033, 10.696], [7.638, 4.477, 6.5], [7.503, 4.756, 10.414], [6.969, 2.129, 9.872], [7.037, 1.801, 6.245], [3.736, 7.984, 9.28], [0.463, 2.105, 13.493], [10.38, 10.273, 9.952], [4.227, 7.091, 6.873], [0.634, 2.072, 7.053], [2.06, 8.692, 7.355], [5.022, 6.78, 16.425], [3.729, 4.053, 12.914], [3.782, 5.763, 10.785], [-0.079, 3.35, 14.314], [9.338, 9.92, 11.096], [0.054, 7.774, 12.052], [10.15, 5.696, 7.485], [3.125, 2.514, 16.392], [1.544, 3.213, 7.791], [5.978, 0.838, 9.632], [6.539, 0.26, 5.868], [0.088, 8.867, 9.187], [5.784, 6.479, 8.85], [7.687, 3.846, 7.998], [4.573, 2.698, 8.11], [5.402, 7.623, 12.884], [4.722, 6.9, 10.037], [0.469, 8.68, 7.605], [9.09, 5.178, 6.36], [5.606, 7.463, 11.27], [5.279, 3.87, 9.025], [8.22, 8.78, 13.0], [10.352, 9.984, 6.829], [2.975, 2.286, 11.217], [9.073, 8.446, 11.733], [9.738, 0.863, 8.96], [0.178, 6.234, 12.57], [5.798, 6.813, 7.243], [8.767, 5.802, 10.401], [4.536, 1.378, 9.066], [9.944, 0.983, 7.359], [3.575, 8.362, 7.691], [2.337, 3.791, 15.99], [6.461, 5.6, 6.414], [-0.11, 0.66, 13.899], [6.073, 9.755, 7.084], [4.494, 1.31, 12.96], [9.519, 5.755, 8.978], [6.605, 8.215, 6.932], [3.15, 3.108, 7.45], [6.627, 10.364, 8.5], [1.504, 2.949, 9.378], [10.481, 7.232, 7.088], [3.262, 0.958, 21.982], [-0.355, 2.022, 18.006], [-0.24, 7.679, 23.372], [-0.243, 8.933, 21.788], [6.846, 0.742, 13.621], [5.008, 5.094, 22.271], [1.667, 8.848, 15.219], [-0.238, 6.207, 21.984], [5.008, 3.72, 23.741], [6.756, 8.935, 21.789], [8.509, 5.096, 22.271], [3.261, 2.427, 23.373], [1.604, 2.332, 19.604], [-0.237, 3.385, 19.626], [8.45, 0.87, 18.226], [9.004, 5.836, 16.373], [6.759, 6.21, 21.981], [8.596, 4.798, 20.06], [8.463, 2.287, 19.788], [-0.238, 3.682, 21.792], [4.998, 7.597, 19.703], [5.047, 10.077, 20.171], [1.55, 6.191, 18.517], [-0.283, 8.706, 19.676], [1.311, 0.787, 18.333], [1.511, 1.28, 23.799], [1.509, 3.721, 23.75], [1.48, 7.589, 20.003], [6.749, 3.441, 19.657], [8.505, 1.281, 23.799], [1.511, 6.531, 23.799], [3.762, 2.498, 17.883], [-0.259, 9.988, 18.028], [5.11, 6.126, 18.309], [5.008, 2.279, 20.019], [5.009, 8.971, 23.747], [6.76, 0.963, 21.973], [3.26, 6.21, 21.98], [8.456, 10.095, 19.983], [8.507, -0.155, 22.272], [3.315, 3.607, 19.703], [5.008, 6.528, 23.798], [8.509, 6.531, 23.797], [3.265, 8.934, 21.786], [3.256, 3.682, 21.79], [1.509, -0.155, 22.271], [1.399, 10.11, 20.089], [6.967, 7.394, 18.005], [-0.242, 0.958, 21.988], [3.213, 8.802, 19.655], [3.261, 7.679, 23.371], [8.522, 7.523, 19.944], [1.51, 8.972, 23.74], [6.759, 2.429, 23.368], [5.038, 0.893, 18.587], [5.061, 4.821, 20.133], [6.759, 3.687, 21.786], [5.014, 1.278, 23.796], [6.758, 7.679, 23.372], [8.508, 3.722, 23.743], [5.012, -0.158, 22.271], [1.517, 4.816, 20.148], [6.667, 2.074, 18.026], [8.531, 6.06, 18.401], [6.796, 8.676, 19.682], [6.551, 9.959, 18.091], [-0.241, 2.431, 23.376], [2.987, 7.653, 18.02], [1.51, 5.093, 22.276], [8.504, 8.972, 23.744], [-0.245, 7.353, 18.103], [6.949, 3.992, 14.839], [7.895, 5.715, 14.551], [3.247, -0.123, 18.347], [5.103, 9.232, 13.087], [8.442, 8.658, 15.697], [8.582, 10.301, 14.372], [6.765, 4.874, 18.203], [6.372, 8.626, 16.273], [2.895, 0.02, 14.938], [0.358, 4.516, 15.917], [3.315, 5.094, 18.309], [2.168, 1.877, 13.695], [6.483, 2.141, 15.351], [-0.058, 4.73, 18.133], [4.44, 9.39, 15.676], [3.194, 7.549, 15.873], [1.452, 6.295, 16.361], [-0.162, 7.768, 15.918], [10.016, 6.199, 14.058], [4.001, 6.761, 13.217], [4.312, 1.913, 15.477]]}, "run_times": ["melt and quench of 2 cells with the learned potential PET-MAD, 64 runs (164 atoms): 2,206 to 5,253 s each on 4 vCPUs (AMD EPYC, Intel Xeon).", "r²SCAN relaxation, 128 runs (164 atoms): 121 to 874 s each on 16 vCPUs (AMD EPYC, Intel Xeon).", "HSE06 single point, 4 runs (164 atoms): 380 to 559 s each on 16 vCPUs (AMD EPYC)."]}